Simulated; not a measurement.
{"material": "amorphous Nb₇₈Ga₁₅Ti₇ oxide", "nominal_atomic_percent": {"Ga": 4.52, "Nb": 23.53, "O": 69.83, "Ti": 2.11}, "how_its_cells_were_made": "The learned potential PET-MAD-S 1.6 cooled 6 melts of about 100 atoms (starting temperature 3200 to 3700 K) at 71 to 81 K/ps, with its pressure corrected to DFT's, to 45% of their starting temperature, and then to 300 K in a few ps. VASP, in r²SCAN+rVV10 without spin, then relaxed each glass's atoms and volume at 0 K. Springs kept the hot anions from pairing. So fast a quench leaves more disorder than a real glass has, and the composition may really crystallise or unmix.", "cell": "Number 1 of 6. One cell's values scatter about the glass's.", "atoms_in_the_cell": {"Ga": 5, "Nb": 23, "O": 69, "Ti": 2}, "structure": {"method": "A learned potential's quench, last relaxed in r²SCAN+rVV10 by our DFT code.", "cubic_cell_side_angstrom": 11.482, "positions_angstrom": {"Ga": [[7.6, 3.18, 2.85], [7.54, 9.14, 9.5], [1.71, 4.37, 6.97], [3.03, 3.62, 3.73], [2.87, 2.29, 8.82]], "Nb": [[4.24, 4.98, 10.64], [8.26, 5.34, 6.48], [7.53, 5.21, 0.73], [0.75, 7.25, 8.02], [1.62, 0.88, 5.7], [1.02, 9.42, 3.75], [0.49, 8.64, 10.72], [0.13, 6.1, 4.7], [7.24, 2.23, 5.65], [6.1, 7.6, 6.83], [5.08, 4.29, 6.59], [10.24, 7.76, 1.69], [10.41, 2.92, 5.5], [4.93, 10.64, 4.96], [0.58, 4.53, 10.22], [4.09, 7.88, 9.21], [9.32, 6.12, 9.86], [5.96, 6.67, 3.2], [5.62, 8.59, 0.75], [8.9, 8.03, 4.88], [3.39, 10.88, 10.94], [5.18, 1.39, 2.12], [3.19, 7.35, 5.39]], "O": [[1.89, 7.94, 6.72], [4.2, 6.51, 3.62], [3.5, 0.08, 5.52], [1.37, 2.99, 9.67], [6.71, 4.92, 2.77], [3.18, 0.71, 9.7], [11.01, 9.29, 2.57], [6.35, 2.14, 4.0], [2.51, 5.36, 11.4], [5.66, 4.64, 0.3], [4.35, 5.92, 8.96], [6.65, 6.87, 1.29], [4.33, 3.97, 4.99], [6.89, 4.28, 5.46], [3.35, 3.62, 7.42], [2.08, 4.87, 2.84], [6.55, 5.67, 7.41], [4.75, 7.3, 11.04], [4.21, 8.18, 7.31], [4.11, 9.6, 0.86], [6.77, 2.02, 1.53], [11.33, 6.6, 9.97], [9.35, 5.94, 5.03], [5.96, 2.69, 7.08], [10.35, 8.93, 0.06], [10.75, 8.01, 4.86], [4.0, 2.74, 2.46], [6.87, 7.1, 4.8], [1.9, 1.3, 7.41], [10.33, 4.25, 9.93], [8.78, 7.84, 2.91], [5.8, 8.57, 2.68], [3.85, 8.96, 4.8], [2.16, 10.25, 2.76], [7.73, 5.2, 10.32], [8.16, 7.57, 6.7], [0.26, 4.51, 0.66], [6.23, 0.35, 5.85], [8.55, 0.96, 6.29], [0.83, 7.47, 0.75], [1.02, 10.53, 5.27], [9.24, 6.46, 0.51], [8.81, 2.75, 4.22], [1.66, 7.54, 4.1], [4.35, 0.63, 0.62], [1.94, 5.52, 5.51], [6.2, 9.4, 6.06], [8.81, 7.85, 9.58], [11.3, 6.39, 6.64], [8.7, 9.82, 5.25], [4.68, 6.28, 6.07], [1.45, 5.43, 8.5], [11.22, 6.4, 2.72], [7.83, 10.41, 8.25], [2.11, 2.33, 4.66], [11.18, 1.26, 5.31], [5.24, 11.27, 3.26], [11.23, 4.28, 4.39], [6.91, 9.45, 11.2], [4.05, 3.34, 9.94], [8.89, 3.45, 6.63], [11.48, 8.79, 8.82], [9.24, 5.6, 8.05], [0.16, 3.46, 6.81], [1.59, 10.14, 11.04], [6.23, 8.06, 8.68], [8.6, 3.92, 1.43], [4.3, 9.73, 9.75], [2.24, 7.81, 9.51]], "Ti": [[1.3, 5.66, 1.47], [7.73, 10.81, 6.53]]}}, "density": {"method": "The volume that VASP's r²SCAN+rVV10 gave after the learned potential's quench.", "known_error": "It was 4% from the measured density (root mean square) in 45 oxide glasses and dense films.", "caution": "Some of these results are doubtful; see the notes after them.", "g_per_cm3": 4.04, "notes_on_the_results": {"caution": ["In this cell, 7.7% of the volume lies over 2.2 Å from any atom, where another cell of this glass has 0%. Such holes can put the density, the conductivity and the dielectric constants far under a dense film's."]}}, "thermal_conductivity": {"method": "Calculated by the harmonic theory of Allen and Feldman, in r²SCAN+rVV10 without spin, by our plane-wave PAW DFT code. That relaxed the cell's atoms again at its volume, to 0.003 eV/Å, and found its force constants by perturbation theory, at 500 eV and Γ. They were interpolated to 4×4×4 wavevectors, with the long-ranged forces of the Born charges. A mode's diffusivity sums its couplings to the others by the heat flux, and we gave that sum's delta function a Gaussian's standard deviation of 1.1 meV, which is four spacings of the lower half of the modes. The modes have Bose–Einstein statistics, and the structure is frozen at every temperature. Anharmonicity, the long free paths of sound waves, any electrons' heat and a film's interfaces are left out.", "known_error": "It usually reads low, and it failed its check on films. For about 55 bulk oxide glasses at room temperature, it gave a median 0.8 of the measured value, and 0.65 to 1.1 for eight in ten. About a quarter of those were measured as diffusivities, which we multiplied by our own heat capacities. For 19 oxide and nitride films the median was 0.8 too, but that range was 0.5 to 1.6, and it predicted the changes between one laboratory's films no better than assuming none. In–Zn and In–Ga–Zn oxides read 0.45 to 0.75, and no oxide of Hf or Zr could be checked. Other temperatures are nearly unchecked, and the cold values can be much lower still, as Si₃N₄'s was at 100 K.", "at_300_k_w_per_m_k": 0.686, "along_x_y_and_z_at_300_k_w_per_m_k": [0.693, 0.64, 0.725], "by_temperature_w_per_m_k": {"100 K": 0.346, "150 K": 0.476, "200 K": 0.569, "250 K": 0.636, "300 K": 0.686, "400 K": 0.749, "500 K": 0.786, "600 K": 0.809}}, "dielectric_response": {"method": "Perturbation theory in r²SCAN+rVV10 by our DFT code, on a shifted 2×2×2 mesh, with the ions' part from the harmonic modes at Γ. One soft mode can dominate that part in a cell.", "known_error": "These weren't themselves checked against measurements. In 356 oxide cells both constants were a median 2% above those of a method in VASP, whose static constant erred by about 25% against measured oxides. That one was 1.6 to 1.8 times too high for five of nine films with much La or Zr, and only 0.4 to 0.6 of the four highest measured constants, those of Nb₂O₅, SrTa₂O₆, LaLuO₃ and a bismuth borate.", "electronic_dielectric_constant": 4.03, "static_dielectric_constant": 18.9, "mean_born_charges_e": {"Ga": 3.62, "Nb": 5.78, "O": -2.32, "Ti": 4.52}}, "run_times": ["r²SCAN+rVV10 relaxation, perturbation theory with a field and Allen–Feldman sums in our DFT code (99 atoms): 1,104 s on 16 vCPUs (AMD EPYC)."]}